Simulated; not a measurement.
{"formula": "Cu4Zr7S16", "space_group": "R3m", "property": "point defect", "of": {"defect": "P on S's site", "site": ["S", "9b", 0.1678, 0.8322, 0.2642]}, "method": {"name": "HSE06 supercell at one k-point, with the atoms held where r²SCAN left them after a search in PBEsol, and corrected for its size", "program": "VASP 6.6.1, with our DFT code for the band gap and the permittivities, and pydefect 0.10.1 for the correction"}, "notes": ["Only the nearest neighbours are listed, so longer bonds may be left out.", "The remaining notes are on the crystal's structure and ground state.", "r²SCAN puts Cu's and Ag's filled d levels too high, so such a compound's gap is typically 0.6 to 1.1 eV too narrow, and can close."], "caution": "Some of these results are doubtful; see the notes after them.", "values": {"host_band_gap_eV": 1.09, "stable_charges": [1, 0, -1], "transition_levels": [{"charges": "+1/0", "above_valence_band_eV": 0.51, "below_conduction_band_eV": 0.58}, {"charges": "0/-1", "above_valence_band_eV": 0.69, "below_conduction_band_eV": 0.4}]}, "structure": {"cell": {"a": 7.424, "c": 35.788}, "sites": [["Cu", "3a", 0, 0, 0], ["Cu", "3a", 0, 0, 0.119], ["Cu", "3a", 0, 0, 0.2866], ["Cu", "3a", 0, 0, 0.6202], ["Zr", "3a", 0, 0, 0.8099], ["Zr", "9b", 0.1616, 0.8384, 0.3891], ["Zr", "9b", 0.1676, 0.8324, 0.8931], ["S", "3a", 0, 0, 0.1845], ["S", "3a", 0, 0, 0.4304], ["S", "3a", 0, 0, 0.6838], ["S", "3a", 0, 0, 0.9341], ["S", "9b", 0.1612, 0.8388, 0.7658], ["S", "9b", 0.1678, 0.8322, 0.2642], ["S", "9b", 0.1694, 0.8306, 0.0176], ["S", "9b", 0.1743, 0.8257, 0.5178]], "relaxed_in": "r²SCAN", "starting_structure": "a guess, made by putting other elements into another crystal's structure, and relaxing or resizing it with learned potentials"}, "ground_state": {"method": "r²SCAN", "program": "our DFT code", "energy_above_hull_meV_per_atom": 0, "magnetic_order": "none"}, "notes_on_the_results": {"notes": ["Charges from +1 to −1 were calculated, in a supercell of 81 atoms whose images lie 12.7 Å apart. There, at one mean-value k-point, away from Γ, VASP relaxed 13 defect structures with PBEsol, and then, with r²SCAN, the best at each charge that the defect held. A relaxation stops, often at its first step in the second functional, once it is predicted to gain under 4 meV more in the first or 8 meV in the second, and that gain is counted. One that runs out of steps may have up to 50 meV left. The size correction (after Kumagai and Oba) uses a static permittivity of 18 to 30 by axis, from our DFT code's perturbation theory with r²SCAN. That functional gives this crystal a direct gap of only 0.46 eV, so the permittivity is a rough one, from a coarse k-mesh that avoids the points of high symmetry. Of three sites it is on the one that is lowest at a charge of −1, by 0.23 and 0.30 eV in PBEsol. Its other charges were started only there, and on another site its levels may differ. Of the eight sites that S has, only three were calculated.", "VASP then ran HSE06 on three of the defect's structures and on the perfect cell, with the atoms held. Those are the states that were stable in r²SCAN or might become so, and the hybrid hasn't tested any other charge. The valence-band top is the perfect cell's highest level, moved by r²SCAN's step from its k-point to the true top, and the gap of 1.1 eV is HSE06's by our DFT code.", "As the Fermi level rises through the gap, the defect's charge goes from +1 to 0, then −1. (+1/0) lies 0.51 eV above the valence-band top and 0.58 eV below the conduction-band bottom. (0/−1) lies 0.69 eV above the valence-band top and 0.40 eV below the conduction-band bottom.", "Counting from the valence-band top, the study from r²SCAN's energies, in the same gap, has (+1/0) at 0.69 eV; (0/−1) at 0.77 eV.", "At a charge of −1, it has 2 Cu at 2.23 to 2.30 Å and 2 Zr at 2.49 Å, where S had 2 Cu at 2.29 Å and 2 Zr at 2.53 Å. At a charge of 0, with one unpaired electron and 43% of the atoms' spin on one Cu, it has 2 Cu at 2.24 to 2.42 Å and 2 Zr at 2.54 Å, where S had 2 Cu at 2.29 Å and 2 Zr at 2.53 Å. At a charge of +1, it has 2 Cu at 2.24 to 2.44 Å and 2 Zr at 2.60 to 2.63 Å, where S had 2 Cu at 2.29 Å and 2 Zr at 2.53 Å, and one Cu atom has moved 0.7 Å off its site.", "Not every starting structure settled in the search for a distortion that traps an electron at a charge of +1, so a lower state at a charge of 0 may have been missed.", "The charge 0 is stable by only 0.09 eV, which is within this method's error, so it may not be stable at all."], "on_the_method": {"known_error": "Only two deep acceptors' levels were checked, which were 0.06 and 0.13 eV deeper than measured."}}, "run_times": {"this_property": ["Our DFT code, r²SCAN single point (27 atoms, 25 k-points): 12 s on 4 vCPUs (AMD EPYC).", "Our DFT code, HSE06 single point (27 atoms, 32 k-points): 97 s on 32 vCPUs (Intel Xeon).", "Our DFT code, r²SCAN single point with band energies (27 atoms, 32 k-points, bands at 4 k-points): 12 s on 4 vCPUs (AMD EPYC).", "Our DFT code, r²SCAN DFPT permittivity and Born charges with their ground state (27 atoms, 25 k-points): 15 min on 16 vCPUs (AMD EPYC).", "Our DFT code, r²SCAN DFPT Γ-point phonons with their ground state (27 atoms, 25 k-points): 4.1 h on 16 vCPUs (Intel Xeon).", "pydefect, finite-size charge corrections, 22 runs: 2 to 4 s each on 4 vCPUs, summing to 53 s.", "Its runs, timed or not, include those on the perfect crystal, and the semilocal search for the defect's structures."]}}